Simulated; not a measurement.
{"formula": "Li3TbSc2Se6", "space_group": "C2/m", "property": "orbital make-up of the electronic states", "method": {"name": "r²SCAN, with Löwdin's projections of the states", "program": "our DFT code", "known_error": "In our tests on 61 crystals, our DFT code and VASP agreed within 0.05 eV on a centre and 1 point on a share nine times in ten, but another choice of orbitals often changes a share by 10 to 60% of itself, and typically moves a centre by 0.1 eV, or by 0.3 for an early metal's d and 0.7 for a metal's p."}, "notes": ["Our DFT code projects the states on free atoms' orbitals, made orthogonal by Löwdin's method, and our own script averages over energy, so counts and shares are approximate.", "A shell's centre is the mean energy of the middle 80% of its filled states, over all its element's atoms, and its marks are the means around their 10% and 90% points. Its count includes its share of the bonds, so a formally empty shell has one too.", "Energies are from the valence-band top, and states are counted down to −17 eV. A shell may have gaps between its marks, so its centre is a mean and needn't be a level. Weight in a distant band can pull a mark far out, and the centre too.", "The shares of the highest filled and the lowest empty state are means over any states that are degenerate with them. Those within 0.3 eV can differ, since a flatter band nearby can outweigh that state.", "The rest of the states lies in shells that aren't named, such as most elements' outer s, or in no orbital, as between the atoms. Most metals' empty p shells aren't projected on, so their neighbours' counts and shares take in part of that weight.", "The d shells of Tb and Sc are wide enough to take in part of the neighbours' states, so their weight in the filled states can be too high.", "These states are calculated without spin–orbit coupling, which would split Se 4p.", "The remaining notes are on the crystal's structure and ground state.", "Tb is calculated as trivalent, with its 4f electrons held in the core, so their moment and levels are left out. Its PAW file is pslibrary's, regenerated with an added f projector that was set by agreement with VASP.", "The gap in r²SCAN is typically 20 to 30% too narrow, by our tests."], "structure": {"cell": {"a": 6.813, "b": 11.805, "c": 6.82, "beta": 109.45}, "sites": [["Li", "2a", 0, 0, 0], ["Li", "4g", 0, 0.3326, 0], ["Tb", "2d", 0, 0.5, 0.5], ["Sc", "4h", 0, 0.1668, 0.5], ["Se", "4i", 0.2353, 0, 0.7459], ["Se", "8j", 0.2453, 0.1733, 0.2559]], "relaxed_in": "r²SCAN", "starting_structure": "a calculated one from the Alexandria database"}, "values": {"filled_shells": {"Tb 5d": {"electrons_per_atom": 1.9, "centre_eV": null, "lower_mark_eV": null, "upper_mark_eV": -1.3}, "Sc 3d": {"electrons_per_atom": 1.6, "centre_eV": null, "lower_mark_eV": null, "upper_mark_eV": -1.2}, "Se 4p": {"electrons_per_atom": 4.9, "centre_eV": -2.05, "lower_mark_eV": -3.5, "upper_mark_eV": -0.8}}, "shares_within_0.3_eV_of_the_valence_band_top_percent": {"Se 4p": 96, "Sc 3d": 2, "Tb 5d": 1, "the rest": 2}, "shares_within_0.3_eV_of_the_conduction_band_bottom_percent": {"Sc 3d": 65, "Tb 5d": 20, "Se 4p": 8, "the rest": 7}, "shares_of_the_highest_filled_state_percent": {"Se 4p": 99, "the rest": 1}, "shares_of_the_lowest_empty_state_percent": {"Sc 3d": 64, "Tb 5d": 22, "Se 4p": 6, "the rest": 8}}, "ground_state": {"method": "r²SCAN", "program": "our DFT code", "energy_above_hull_meV_per_atom": 7, "magnetic_order_without_4f_moments": "none"}, "notes_on_the_results": {"notes": ["Part of Tb 5d lies far down, among the s bands, which pull its lower mark down to −11.5 eV, and can pull its centre too, which comes out at −3.26 eV, so neither is given as a value.", "Part of Sc 3d lies far down, among the s bands, which pull its lower mark down to −7.9 eV, and can pull its centre too, which comes out at −2.24 eV, so neither is given as a value."]}, "run_times": {"this_property": ["Our DFT code, r²SCAN single point with density of states (12 atoms, 100 k-points, 900-point k-mesh for the density of states): 52 s on 16 vCPUs (Intel Xeon)."]}}